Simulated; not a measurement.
{"formula": "BaSr3Zr4O12", "space_group": "Pm", "property": "band gap", "method": {"name": "HSE06, without phonons or spin–orbit coupling, but for the values that name the coupling", "program": "dft"}, "notes": ["Whether the gap is direct is left open, since the calculated cell is nearly 2 copies of a smaller one, whose bands it folds together."], "structure": {"cell": {"a": 5.845, "b": 8.259, "c": 5.862, "beta": 90.18}, "sites": [["Ba", "1a", 0.0002, 0, 0.0014], ["Sr", "1a", 0.4896, 0, 0.4873], ["Sr", "1b", 0.4981, 0.5, 0.5337], ["Sr", "1b", 0.9905, 0.5, 0.0411], ["Zr", "2c", 0.4952, 0.2531, 0.0117], ["Zr", "2c", 0.9963, 0.2524, 0.5154], ["O", "1a", 0.5437, 0, 0.0366], ["O", "1a", 0.9279, 0, 0.5099], ["O", "1b", 0.064, 0.5, 0.5087], ["O", "1b", 0.4231, 0.5, 0.9853], ["O", "2c", 0.2226, 0.2294, 0.2386], ["O", "2c", 0.2803, 0.2126, 0.7285], ["O", "2c", 0.7212, 0.2909, 0.2878], ["O", "2c", 0.7764, 0.2862, 0.7926]], "relaxed_in": "r²SCAN", "starting_structure": "a calculated one from the Materials Project"}, "values": {"band_gap_eV": 5.13, "gap_type": null, "least_direct_gap_eV": null, "band_gap_with_spin_orbit_eV": 5.13}, "ground_state": {"method": "r²SCAN", "program": "dft", "energy_above_hull_meV_per_atom": 9, "band_gap_eV": 4.12, "magnetic_order": "none"}, "notes_on_the_results": {"notes": ["Spin–orbit coupling doesn't change the gap in r²SCAN on this structure, and so is taken not to change HSE06's."], "on_the_method": {"known_error": "In our tests on crystals other than halides to which it gave 4 to 6 eV, HSE06 missed 14 measured band gaps by 0.4 eV on average, nearly always too narrow, and 28 edges of absorption by as much, either way."}}, "run_times": {"this_property": ["HSE06 single point with band energies (20 atoms, 24 k-points, bands at 6 k-points): 27 s on 16 vCPUs (AMD EPYC).", "r²SCAN+SOC single point with band energies (20 atoms, 36 k-points, with a search for the band edges over many further k-points): 97 s on 16 vCPUs (AMD EPYC).", "Together these used 33 vCPU-minutes.", "Of these, the runs added for a study of the band edges with spin–orbit coupling (methods run: r²SCAN+SOC) used 26 vCPU-minutes.", "A calculation may also rest on runs that weren't added for it."]}}